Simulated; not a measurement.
{"formula": "La2Ga2Si", "space_group": "Cmcm", "property": "phonon-limited electrical resistivity", "method": {"name": "An attempt at harmonic phonons and their coupling to the electrons by linear response in r²SCAN, without spin–orbit coupling, and then at the Boltzmann equation, whose result our own script scales to the converged plasma energy", "program": "dft", "known_error": "In our tests, several metals that have been made had an imaginary phonon in PBEsol, and of the 48 that didn't, three had one in r²SCAN."}, "notes": ["The DFT code relaxed the crystal again in r²SCAN, where its volume is the same. Linear response gave its harmonic phonons and their coupling to the electrons, on a mesh that stands for a supercell 17 Å wide. The electrons' smearing of 0.4 eV, with which the phonons were calculated, can hide a weak charge-density wave. For the sums over the Fermi surface, the phonons and their coupling were interpolated onto a much denser mesh.", "The remaining notes are on the crystal's structure and ground state.", "r²SCAN can give a metal moments that are too large, or that the real one lacks, and can choose the wrong order."], "caution": "Some of these results are doubtful; see the notes after them.", "values": {"resistivity_300K_microohm_cm": null}, "structure": {"cell": {"a": 4.163, "b": 26.423, "c": 4.482}, "sites": [["La", "4c", 0, 0.0732, 0.25], ["La", "4c", 0, 0.7043, 0.25], ["Ga", "4c", 0, 0.3828, 0.25], ["Ga", "4c", 0, 0.4773, 0.25], ["Si", "4c", 0, 0.8295, 0.25]], "relaxed_in": "r²SCAN", "starting_structure": "a calculated one from the Open Quantum Materials Database"}, "ground_state": {"method": "r²SCAN", "program": "dft", "energy_above_hull_meV_per_atom": 9, "magnetic_order": "ferromagnetic", "kind_of_order_is_decided_in_this_method": false}, "notes_on_the_results": {"notes": ["No value is given. The ground state has moments, which a run in PBEsol didn't keep, and this calculation is of the crystal without them.", "Its phonons are real at the calculated wavevectors but come out imaginary between them, as they do in a crystal that is nearly unstable, or on a mesh that is too coarse. There were 2 runs, in which the phonons' mesh, the k-points and the Fermi surface's mesh stood for supercells of the following widths. At 12, 37 and 100 Å, the softest phonons depended much on their interpolation, and λ was 1.19. At 17, 34 and 101 Å, some phonons came out imaginary between the calculated wavevectors, and λ was 1.11. No larger mesh was tried, by our limits on a calculation's memory and time. The run's numbers follow all the same. They may be far off.", "By the Boltzmann equation, phonons give a perfect crystal 165 μΩ cm at 300 K, as the inverse of its mean conductivity. It is 126 along a, 288 along b and 148 along c.", "Carriers, in r²SCAN: a plasma energy of 2.78 eV, 0.99 states per eV per atom at the Fermi level, and a root mean square speed of 0.27 × 10⁶ m/s. The plasma energy is a root mean square over directions. It is 3.42 along a, 1.91 along b and 2.80 along c. The density of states is averaged over much less than 0.1 eV, and a mean over that range differs from it.", "Scattering: λ = 1.11, and λ_tr = 1.47 with each collision counted by how much it turns the current. Half of λ_tr comes from phonons under 7.7 meV. The lifetime, by Drude's formula, is 3.83 fs.", "In μΩ cm, the resistivity is 1207 λ_tr over the square of the plasma energy in eV, times 0.98 for how fully 300 K excites the phonons, and times 0.73 for the rest: the current favours the states that scatter least, and the bands change within kT of the Fermi level. With only the temperature and the phonons' excitation changed, as in Ziman's formula, it rises by 0.344% per K at 300 K, and falls to 35.6 μΩ cm at 77 K, where that formula errs high. Half of the resistivity at 77 K comes from phonons under 5.9 meV.", "The mean free path, weighted by the current, is 1.81 nm. That is so short that a real crystal's resistivity would begin to saturate, below this value. A square wire 8 nm wide along a, the best of three directions at right angles, would have 142 μΩ cm, if its walls scatter every electron diffusely. Wires in other directions may differ: in our two tests on cubic metals, they gave up to 7% more in NiAl, and about twice as much in ReO₃.", "By Drude's formula, the resistivity is scaled from the plasma energy on the Fermi surface's mesh to the converged one. The mean free path isn't scaled, and its change with the mesh isn't given. With an eighth of the points on the mesh for the Fermi surface, the resistivity comes out within 1%, and the wire's differs by 1%. The density of states on the mesh for the Fermi surface is 5% above the converged one, so λ is probably about as much too high. The figure that is given for the states at the Fermi level is the converged one, and not the mesh's. These numbers are from the run at 17, 34 and 101 Å. At q = (0, 1, 0), q = (0, 1, 0.5), q = (0.5, 0.5, 0) and q = (0.5, 0.5, 0.5) in the reciprocal axes of the cell that is given, where a distortion would double the primitive cell, the phonons are merely interpolated, so an instability there could be missed. The usual correction of the interpolated phonons, from a finer mesh of k-points, couldn't be had, so they are interpolated plainly, which can put λ a fifth or more off.", "The Fermi level lies on a narrow peak, where the density of states is 50% above its mean over about 0.2 eV either way. The smeared phonons don't feel that peak, and scattering would wash it out, so λ may be too high. Spin fluctuations are left out, and if they are strong here they would add to the resistivity.", "The remaining notes are on the crystal's structure and ground state.", "The magnetic order is undecided, since the lowest states are too close to rank with confidence."]}, "run_times": {"this_property": ["r²SCAN single point (10 atoms, 60 k-points): 7 s on 4 vCPUs (Intel Xeon).", "r²SCAN single point (10 atoms, 495 k-points): 8 s on 16 vCPUs (Intel Xeon).", "r²SCAN relaxation (10 atoms, 243 k-points, 5 steps): 16 s on 16 vCPUs (Intel Xeon).", "r²SCAN DFPT electron–phonon coupling with its ground state, Boltzmann resistivity and Eliashberg equations, 2 runs (10 atoms): 40 min (243 k-points, 9-point q-mesh, 4,608-point fine k- and q-mesh) and 50 min (160 k-points, 20-point q-mesh, 4,320-point fine k- and q-mesh) on 60 vCPUs (Intel Xeon).", "Together these used 89 vCPU-hours."]}}